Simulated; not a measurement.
{"formula": "Cs3Ag2PbF9", "space_group": "P-3m1", "property": "Bader charges", "method": {"name": "r²SCAN, with Bader's analysis of the density", "program": "our DFT code", "known_error": "In our tests on over 100 crystals, our DFT code's and VASP's mean charges of an element differed by 0.01 e in the median, and by about 0.3 e at most, in perchlorates, where our DFT code's match a calculation with all the electrons."}, "notes": ["A Bader charge is not an oxidation state: in a salt it's usually smaller, and in an alloy it also counts how the atoms share the space.", "Our own script averages the atoms' charges, and gives any maximum of the density on a bond between two like atoms of a non-metal or metalloid to those atoms.", "Electrons between the atoms, as in an electride, count as an atom's unless the density has a maximum there.", "The values leave out spin–orbit coupling.", "The remaining notes are on the crystal's structure and ground state.", "Without a U, r²SCAN can turn an insulating oxide or halide with moments into a metal.", "r²SCAN can give a metal moments that are too large, or that the real one lacks, and can choose the wrong order."], "values": {"mean_charges_e": {"Cs": 0.92, "Ag": 1.1, "Pb": 1.81, "F": -0.75}, "mean_basin_volumes_Å3": {"Cs": 32.8, "Ag": 15.6, "Pb": 17.6, "F": 15.0}}, "structure": {"cell": {"a": 6.411, "c": 7.92}, "sites": [["Cs", "1a", 0, 0, 0], ["Cs", "2d", "1/3", "2/3", 0.3144], ["Ag", "2d", "1/3", "2/3", 0.839], ["Pb", "1b", 0, 0, 0.5], ["F", "3e", 0.5, 0, 0], ["F", "6i", 0.1681, 0.8319, 0.6675]], "relaxed_in": "r²SCAN", "starting_structure": "a calculated one from the Alexandria database"}, "ground_state": {"method": "r²SCAN", "program": "our DFT code", "energy_above_hull_meV_per_atom": 16, "magnetic_order": "antiferromagnetic"}, "run_times": {"this_property": ["Our DFT code, r²SCAN single point with Bader charges (30 atoms, 243 k-points, spin-polarised): 29 s on 16 vCPUs (AMD EPYC)."]}}